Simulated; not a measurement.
{"step": "Al(N(CH3)2)2Cl* → Al(N(CH3)2)Cl* + N(CH3)2*", "face": "θ-CuAl₂(001)", "about": "Part of a network of reactions for the thermal atomic layer deposition of CuAl2 on itself. The slab was cut from the crystal at rev-vdW-DF2's lattice (a = 6.044, c = 4.870 Å), and is 7.1 Å thick, with its lowest 55% of atoms held and Al outermost. In rev-vdW-DF2 it had the lowest surface energy of 29 endings of 9 low-index faces that aren't polar, each in its smallest cell, at chemical potentials midway between those of the film's equilibria with its two neighbouring solids. In rev-vdW-DF2's tests of this slab with Cl, CO and an adatom, a finer k-mesh than the energies' moved an energy of adsorption by up to 0.07 eV (5.8%), a wider cell (where the site was the same) by 0.02 eV (1.8%), and more held layers by 0.10 eV (8.0%), where the percentages are of those energies' mean size. The film is taken to be this form of the crystal, though it may grow in another, or be amorphous.", "method": "Plane-wave PAW DFT in our DFT code. rev-vdW-DF2 made the structures and vibrations, from starts that learned potentials proposed, and r²SCAN+rVV10, optB88-vdW and RPBE are single points on those structures. optB88-vdW is close kin to rev-vdW-DF2, so their agreement shows little, and RPBE has no dispersion, so it binds large fragments too weakly. A star marks what is adsorbed. Each fragment is alone in its cell on a clean face, where a film that grows is crowded and rough. Energies are electronic, with no zero-point energy unless they say so. The slab is Al64Cu24, with its lowest 48 atoms held, in a cell of 1.46 nm² by 25 Å, with a dipole correction. Its k-mesh is 3×3 for structures and 3×3 for energies, which are extrapolated from a Gaussian smearing of 0.2 eV. Each energy had a search for lower electronic states. rev-vdW-DF2's also tested for a magnet, and the other methods have spin only where it found one. Wavenumbers are with the slab held still, so by the reduced mass the stretch of a bond to one of its atoms is too low, by up to about half where that atom is much the lighter. Reactants and products are each at their lowest found, and apart, from runs that aren't among those timed here. Free molecules and solids were relaxed in rev-vdW-DF2 too, in cells and meshes of their own, and each method has one cutoff for them and the slab. Atoms count as bonded within 1.22 times the sum of their covalent radii plus 0.1 Å, and hollows of different stacking aren't told apart.", "search": "The learned potential PET-MAD began 18 scans and 40 guesses with the bonds half made, and refined the lowest, which it also tried at 24 other places. Another learned potential climbed from 32 copies of the lowest tops. DFT tried 1 of the lowest paths, and a lower one may exist. Moves between sites and conformers are taken to be faster than the step. One calculator jumped between all these structures, which is the likely cause of any warning on its trajectory's energy.", "known_errors": ["Against 15 barriers of small molecules on Ru, Rh, Ir and NiAl, derived from measurements (three are those of functionals that match molecular beams, one of them RPBE), the mean absolute error was 0.41 eV (46% of the mean size) in rev-vdW-DF2, 0.50 (55%) in r²SCAN+rVV10, 0.35 (39%) in optB88-vdW and 0.16 (18%) in RPBE. On average rev-vdW-DF2 put the 7 from the gas 0.56 eV (77%) too low, the 5 splittings on the surface 0.29 eV (31%) too low and the 3 recombinations 0.28 eV (22%) too high. In rev-vdW-DF2, 29 differences between them of over 0.2 eV (0.87 on average) were 58% off, and 86% had the right sign. So rev-vdW-DF2 missed our pass mark (0.2 eV and 25%, with differences under 50% off and 85% right in sign). RPBE met it. Trends between faces are barely tested. No measured case had a halogen, a precursor or a large ligand, or was on Mo or a silicide.", "In all 26 whole reactions that were checked against tabulated enthalpies (of metal halides, carbonyls and RuO₄), all four methods put the way from the gaseous precursor to the film too far uphill, by a mean 1.6 to 1.9 eV a molecule (47% to 57% of the mean size). Their spread doesn't show this error, and how it's shared among the steps is unknown.", "A random 162 steps were searched again on PET-MAD alone, about three times as hard and from another seed. In rev-vdW-DF2 its top was over 0.1 eV lower (about 14% of a typical barrier) in 24, and that much higher in 11. Only 10 of the lower ones were converged saddles that lead to the products, and those were at most 0.5 eV lower.", "As a test of the program alone, VASP made r²SCAN+rVV10 single points on the same structures for 1099 steps of smaller fragments without spin. Its barriers differed from our DFT code's by a mean 0.004 eV (0.6% of their mean size), and by at most 0.03."], "outcome": "The top is a saddle that was converged on DFT's forces, with a negative curvature along its mode. DFT relaxations from its two sides gave the structures before and after it. Those could stop at 0.05 eV/Å, so either may be a shelf and no true minimum.", "top_above_the_reactants_eV": {"rev-vdW-DF2": 0.56, "r²SCAN+rVV10": 0.67, "optB88-vdW": 0.52, "RPBE": 0.47, "range": "0.20 eV, 36% of their mean size (0.15 eV without RPBE)"}, "top_above_the_free_molecule_eV": {"rev-vdW-DF2": -2.24, "r²SCAN+rVV10": -2.38, "optB88-vdW": -2.38, "RPBE": -0.86, "range": "1.52 eV, 77% of their mean size (0.14 eV without RPBE)", "signs": "agree"}, "reaction_energy_eV": {"rev-vdW-DF2": 0.28, "r²SCAN+rVV10": 0.26, "optB88-vdW": 0.27, "RPBE": 0.11, "range": "0.17 eV, 74% of their mean size (0.02 eV without RPBE)", "signs": "agree"}, "rates": {"about": "By transition-state theory, at kT/h over the highest in free energy of the top and the two sides, with no tunnelling, diffusion or count of equivalent paths. Where two fragments meet, a constant is per site, and is to be multiplied by both coverages. The adsorbate's atoms vibrate harmonically on a rigid slab, with imaginary modes and those under 50 cm⁻¹ raised to that, which understates the entropy of what is loosely bound.", "°C": [200, 300, 400], "forward": {"rev-vdW-DF2_zero_point_change_to_the_top_eV": -0.07, "rev-vdW-DF2_prefactor_over_the_top_at_300_°C_per_s": "2.0e+13", "log10_rate_constant_per_s": {"rev-vdW-DF2": [8.0, 9.0, 9.7], "r²SCAN+rVV10": [6.8, 8.0, 8.8], "optB88-vdW": [8.5, 9.4, 10.0], "RPBE": [9.0, 9.8, 10.4], "range": [2.2, 1.8, 1.6], "range_without_RPBE": [1.7, 1.4, 1.2]}}, "backward": {"rev-vdW-DF2_zero_point_change_to_the_top_eV": -0.01, "rev-vdW-DF2_prefactor_over_the_top_at_300_°C_per_s": "2.1e+12", "log10_rate_constant_per_s": {"rev-vdW-DF2": [9.5, 10.0, 10.3], "r²SCAN+rVV10": [8.0, 8.8, 9.3], "optB88-vdW": [9.8, 10.2, 10.5], "RPBE": [8.6, 9.3, 9.8], "range": [1.8, 1.4, 1.2], "range_without_RPBE": [1.8, 1.4, 1.2]}}, "from_the_gas": {"about": "Of an ideal gas that is trapped at every collision, and then either leaves or takes this step, on 15 sites a nm².", "collisions_per_site_and_s_at_10_Pa": [6600.0, 6000.0, 5500.0], "log10_chance_per_collision": {"rev-vdW-DF2": [0.0, 0.0, 0.0], "r²SCAN+rVV10": [0.0, 0.0, 0.0], "optB88-vdW": [0.0, 0.0, 0.0], "RPBE": [0.0, -0.1, -0.4], "range": [0.0, 0.1, 0.4], "range_without_RPBE": [0.0, 0.0, 0.0]}}}, "in_rev-vdW-DF2": {"apart": {"Al(N(CH3)2)2Cl*": "Al to 3 Al; N to 1 Al (×2)", "Al(N(CH3)2)Cl*": "Al to 3 Al; N to 1 Al", "N(CH3)2*": "N to 2 Al"}, "along_the_path": {"before": {"eV_against_the_top_on_the_structures_mesh": -0.3, "parting_Al1–N6_Å": 2.13, "bonded": "Al to 2 Al; N to 1 Al (×2)"}, "top": {"eV_against_the_top_on_the_structures_mesh": 0.0, "parting_Al1–N6_Å": 3.52, "bonded": "Al to 3 Al; N to 1 Al (×2)"}, "after": {"eV_against_the_top_on_the_structures_mesh": -0.42, "parting_Al1–N6_Å": 4.51, "bonded": "Al to 3 Al; N to 2 Al; N to 1 Al"}}, "at_the_top": {"bonds_to_the_slab_Å": {"Al1–Al(s)": [2.6, 2.6, 3.09], "N6–Al(s)": [1.84], "N15–Al(s)": [1.99]}, "own_bonds_Å": {"C2–N6": 1.46, "N6–C7": 1.46, "Al1–N15": 1.98, "C11–N15": 1.49, "N15–C16": 1.49, "Al1–Cl20": 2.17}, "bader_charge_e": -0.82, "bader_charges_e": {"Al1": 1.67, "C2": 0.33, "N6": -1.38, "C7": 0.33, "C11": 0.27, "N15": -1.5, "C16": 0.27, "Cl20": -0.82}, "work_function_eV": {"clean": 4.06, "with_it": 4.13}, "largest_move_of_a_slab_atom_Å": 0.66, "wavenumbers_cm-1": "35i 54 69 84 87 129 132 155 167 170 207 210 217 230 245 257 266 280 285 327 458 480 500 510 877 937 1008 1033 1062 1072 1086 1108 1135 1136 1202 1224 1376 1378 1400 1404 1406 1419 1420 1434 1436 1437 1450 1452 2855 2857 2894 2896 2917 2922 2952 2953 2962 2965 2992 2992", "structure_Å": "Al1 0.00 0.00 2.13; C2 3.51 -1.81 2.78; H3 4.33 -2.50 3.06; H4 3.08 -1.39 3.71; H5 3.95 -0.97 2.21; N6 2.48 -2.48 1.99; C7 1.81 -3.51 2.78; H8 0.98 -3.95 2.21; H9 1.40 -3.08 3.71; H10 2.51 -4.33 3.06; C11 -2.60 0.90 2.94; H12 -3.40 1.66 2.93; H13 -2.98 -0.02 2.46; H14 -2.36 0.67 3.99; N15 -1.39 1.40 2.23; C16 -0.90 2.60 2.94; H17 0.02 2.98 2.46; H18 -0.67 2.36 3.99; H19 -1.66 3.40 2.93; Cl20 0.44 -0.44 4.20; Al(s) -1.76 1.76 0.30; Al(s) -1.02 -1.61 0.35; Al(s) 1.61 1.02 0.35; Al(s) 2.16 -2.16 0.21"}}, "notes": ["No barrier was sought between the gas and its adsorbed state."], "run_times": ["a search for a fragment's poses with the learned potential PET-MAD (108 atoms): 555 s on 16 vCPUs (AMD EPYC).", "a search for a step's saddles with the learned potential PET-MAD (108 atoms): 1,889 s on 16 vCPUs (Intel Xeon).", "rev-vdW-DF2 search for a saddle and its ends in our DFT code, with the learned potential PET-MAD choosing the steps (108 atoms): 661 s on 16 vCPUs (AMD EPYC).", "rev-vdW-DF2 relaxation of a slab in our DFT code (88 atoms): 45 s on 16 vCPUs (AMD EPYC).", "rev-vdW-DF2 single point on a slab in our DFT code, with a search for lower electronic states, 3 runs (88 to 108 atoms): 29 to 260 s each on 16 vCPUs (AMD EPYC).", "r²SCAN+rVV10 single point on a slab in our DFT code, with a search for lower electronic states, 2 runs (88 to 108 atoms): 112 to 129 s each on 16 vCPUs (AMD EPYC).", "optB88-vdW single point on a slab in our DFT code, with a search for lower electronic states, 2 runs (88 to 108 atoms): 32 to 49 s each on 16 vCPUs (AMD EPYC).", "RPBE single point on a slab in our DFT code, with a search for lower electronic states, 2 runs (88 to 108 atoms): 32 to 34 s each on 16 vCPUs (AMD EPYC).", "searches for saddles and their ends with a learned potential, and not DFT (108 atoms): 25 s on one shared H100.", "rev-vdW-DF2 force constants of an adsorbate by finite differences in our DFT code, 4 runs (108 atoms): 681 to 2,781 s each on 16 vCPUs (AMD EPYC, Intel Xeon)."]}